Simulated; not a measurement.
{"title": "Infrared bands before and after a step. Cl* + H* → HCl(g), with both atoms from the first of two neighbouring top atoms that aren't dimerised (SiH–Cl and GeH–H) on otherwise H-covered Si(001)-2×1", "sort": "recombinative desorption", "process": "epitaxy on Si from the vapour, or its doping, pretreatment or contamination", "equation": "Cl* + H* → HCl(g)", "surface": "H-covered Si(001)-2×1: rows of dimers, of which one in eight is opened into two units like those of the dihydride. Each dangling bond bears H, except at the reacting site. The site is two neighbouring top atoms that aren't dimerised (Si and Ge), of which the first bears Cl and the second H. Each also has an outer H. In this step both atoms leave the first. A later move of H from the second, which would give a monohydride dimer, wasn't sought. In the equation, * marks a group on the surface.", "series": [{"series": "recombinative desorption, as the site changes (reaction: Cl* + H* → HCl(g); crystal: Si; face: (001)-2×1; cover of the other sites: H; site's atoms: Si and Ge)", "what_changes": "the site", "here": "with both atoms from the first of two neighbouring top atoms that aren't dimerised (SiH–Cl and GeH–H)"}, {"series": "recombinative desorption, as the reaction changes (crystal: Si; face: (001)-2×1; cover of the other sites: H; site: two neighbouring top atoms that aren't dimerised, of which only the first reacts; site's atoms: Si and Ge)", "what_changes": "the reaction", "here": "Cl* + H* → HCl(g), with both atoms from the first of two neighbouring top atoms that aren't dimerised (SiH–Cl and GeH–H)"}, {"series": "recombinative desorption, as the site's atoms change (reaction: Cl* + H* → HCl(g); crystal: Si; face: (001)-2×1; cover of the other sites: H; site: two neighbouring top atoms that aren't dimerised, of which only the first reacts)", "what_changes": "the site's atoms", "here": "with both atoms from the first of two neighbouring top atoms that aren't dimerised (SiH–Cl and GeH–H)"}], "method": {"structures": "The slab has 7 atomic layers, and was built at the bulk's r²SCAN+rVV10 lattice constants. Its lowest two layers are held, as is the underside's ending of H. The top's reconstruction and cover were chosen, and weren't tested against others. A learned potential (or in a few steps a rule) proposed the step's product, and r²SCAN+rVV10 in our DFT code relaxed it and the surface before the step. Lower forms may exist. The periodic cell is 15.37 by 15.37 Å at 90°, with about 10 Å of vacuum along z. For this record each method relaxed all but the 64 held atoms again, in that same cell, by our quasi-Newton optimiser on VASP's forces, to 0.015 eV/Å unless a doubt says otherwise.", "dft": "Plane-wave PAW DFT in VASP 6.6.1, with a cutoff of 520 eV, the single k-point (0.25, 0.25), Gaussian smearing of 0.02 eV, a dipole correction, and no spin unless a note says so. A value is r²SCAN+rVV10's unless it names another method.", "vibrations": "Each method's force constants are from central differences of its forces, at ±0.03 Å, or ±0.015 Å for an H on C, N, O, F or another H. Only the atoms whose positions are listed move: the added and the reacting groups, some other groups whose bond to H the step stretches, shortens or turns, and some of the atoms that hold them. The others are held in place, and atoms that a translation of the slab relates share their constants.", "bands": "A band gathers nearby modes with one assignment, and gives their summed intensity and their mean wavenumber, weighted by the intensities of r²SCAN+rVV10's modes. Another method's modes, and those with every moving H replaced by D, are matched by overlap, and left out where that is poor. Modes under 300 cm⁻¹ aren't given, nor the slab's own, nor most that are dark because like groups move out of phase. A band's coupling is the kinetic energy that the held neighbours would have as free masses, as a share of its own. It's stated from 4%, where the band is less sure, and the band is left out from 8%, or from 30% for a ligand's own motion. Some that are given still lie among the slab's own phonons, and would mix with them.", "assignments": "Our code makes the assignments, by each bond's share of the potential energy and the bends' kinetic energies. Shares are rough for bends, and for bonds in a ring or a bridge, so a name with a share under half is unsure too. “On” lists a group's bonded neighbours, and a dash says nothing of a bond's order. Symmetric and antisymmetric compare a bridge's bonds to like atoms, and otherwise the like bonds of the atom that is named first. A force constant is the Cartesian one between the bond's two atoms, along the bond, and not a valence one.", "intensities": "An intensity is the usual double-harmonic one, per mole of cells, for only the named directions of the field. The normal one is from the slope of the whole cell's dipole, so it includes the slab's screening, and is that for a field in the vacuum. That slope is found from the forces in fields of ±0.1 V/Å. The in-plane one sums both directions, from PBEsol's Born charges by perturbation theory, with no dipole correction. These are rough on so few k-points, and what their sum misses zero by is taken off the slab's own heavy atoms. No in-plane one is given for a structure with spin, a gap under 0.5 eV or Born charges that failed our checks, where a band that looks weak may be strong for a field along the surface.", "anharmonicity": "“With anharmonicity” is an estimate for stretches of H, which takes each bond as a Morse oscillator whose exponent is from DFT's forces at ±0.06 Å, with one exponent for all of a carbon's H. It's rough for hydrogen-bonded groups."}, "known_errors": ["Against 31 measured bands of groups on semiconductors, r²SCAN+rVV10's wavenumbers (with anharmonicity for stretches of H, and otherwise harmonic) are a median 0.6% off, or 12 cm⁻¹, with 12 too high. 30 are within 6%, and the worst is 7% off. Of 23 differences of 20 cm⁻¹ or more between like bands, 23 have the right sign, and their median error is 30%. That passed our marks, which were a median of 2.5%, nine in ten within 6%, four signs in five, and differences to 50%.", "Intensities weren't checked on surfaces. In 21 measured bands of 8 small gases, r²SCAN+rVV10's are a median 18% off, and lie between 0.7 and 1.6 times the measured ones, which are themselves unsure by 10 to 20%.", "On 10 structures, letting one more shell of atoms move moved the bands above 1200 cm⁻¹ by a median of under 0.1% (at most 0.9%), and moved or split the lower ones by a median 0.7% (at most 7.4%). The former's intensities of over 10 km/mol changed by a median of under 1% (at most 87%).", "On 10 structures, a cutoff of 800 eV with finer grids (or on a metal a finer k-mesh and semicore shells) moved the bands above 1200 cm⁻¹ by a median 0.4% (at most 0.9%), and moved or split the lower ones by a median 0.2% (at most 2.1%). The former's intensities of over 10 km/mol changed by a median 3% (at most 25%).", "Wavenumbers are unscaled, and are for this one structure at rest, with its periodic images moving in phase. Overtones, Fermi resonances, line widths, temperature, other conformers and sites, and coupling to groups that are held are all left out."], "before_the_step": {"moving_atoms": "GeSiH₃Cl", "modes_given": "9 of 18", "bands": [{"assignment": "Si–H stretch of SiH on Cl and two Si", "at": "Si11", "modes": 1, "harmonic_per_cm": {"r²SCAN+rVV10": 2164, "rev-vdW-DF2": 2086, "PBEsol": 2056}, "with_anharmonicity_per_cm": 2082, "harmonic_with_D_per_cm": 1555, "normal_intensity_km_per_mol": {"r²SCAN+rVV10": 0.0, "rev-vdW-DF2": 0.0, "PBEsol": 0.0}, "bond_Å": {"r²SCAN+rVV10": 1.49, "rev-vdW-DF2": 1.503, "PBEsol": 1.511}, "force_constant_eV_per_Å2": 15.8}, {"assignment": "Ge–H stretch of GeH₂ on two Si", "at": "Ge12", "modes": 1, "harmonic_per_cm": {"r²SCAN+rVV10": 2153, "rev-vdW-DF2": 2074, "PBEsol": 2074}, "with_anharmonicity_per_cm": 2076, "harmonic_with_D_per_cm": 1533, "normal_intensity_km_per_mol": {"r²SCAN+rVV10": 5.5, "rev-vdW-DF2": 4.3, "PBEsol": 3.0}, "in_plane_intensity_km_per_mol": {"PBEsol": 22}, "bond_Å": {"r²SCAN+rVV10": 1.527, "rev-vdW-DF2": 1.539, "PBEsol": 1.537}, "force_constant_eV_per_Å2": 15.9}, {"assignment": "Ge–H stretch of GeH₂ on two Si", "at": "Ge12", "modes": 1, "harmonic_per_cm": {"r²SCAN+rVV10": 2083, "rev-vdW-DF2": 2003, "PBEsol": 2007}, "with_anharmonicity_per_cm": 2003, "harmonic_with_D_per_cm": 1481, "normal_intensity_km_per_mol": {"r²SCAN+rVV10": 4.8, "rev-vdW-DF2": 4.6, "PBEsol": 4.5}, "in_plane_intensity_km_per_mol": {"PBEsol": 230}, "bond_Å": {"r²SCAN+rVV10": 1.539, "rev-vdW-DF2": 1.551, "PBEsol": 1.548}, "force_constant_eV_per_Å2": 14.8}, {"assignment": "scissor of GeH₂ on two Si", "at": "Ge12", "modes": 1, "harmonic_per_cm": {"r²SCAN+rVV10": 844, "rev-vdW-DF2": 810, "PBEsol": 796}, "harmonic_with_D_per_cm": 601}, {"assignment": "bend of SiH on Cl and two Si", "at": "Si11", "modes": 1, "harmonic_per_cm": {"r²SCAN+rVV10": 772, "rev-vdW-DF2": 737, "PBEsol": 714}, "harmonic_with_D_per_cm": 563}, {"assignment": "bend of SiH on Cl and two Si", "at": "Si11", "modes": 1, "harmonic_per_cm": {"r²SCAN+rVV10": 653, "rev-vdW-DF2": 622, "PBEsol": 611}, "harmonic_with_D_per_cm": 485, "normal_intensity_km_per_mol": {"r²SCAN+rVV10": 0.0, "rev-vdW-DF2": 0.0, "PBEsol": 0.0}}, {"assignment": "wag of GeH₂ on two Si", "at": "Ge12", "mixed_with": "twist of GeH₂ on two Si (19%)", "modes": 1, "harmonic_per_cm": {"r²SCAN+rVV10": 590, "rev-vdW-DF2": 559, "PBEsol": 562}, "harmonic_with_D_per_cm": 423, "normal_intensity_km_per_mol": {"r²SCAN+rVV10": 0.0, "rev-vdW-DF2": 0.0, "PBEsol": 0.0}}, {"assignment": "twist of GeH₂ on two Si", "at": "Ge12", "mixed_with": "wag of GeH₂ on two Si (19%)", "modes": 1, "harmonic_per_cm": {"r²SCAN+rVV10": 574, "rev-vdW-DF2": 548, "PBEsol": 556}, "harmonic_with_D_per_cm": 407, "normal_intensity_km_per_mol": {"r²SCAN+rVV10": 0.0, "rev-vdW-DF2": 0.0, "PBEsol": 0.0}}, {"assignment": "Si–Cl stretch of Cl on Si", "at": "Cl162", "modes": 1, "harmonic_per_cm": {"r²SCAN+rVV10": 532, "rev-vdW-DF2": 508, "PBEsol": 521}, "harmonic_with_D_per_cm": 525, "bond_Å": {"r²SCAN+rVV10": 2.072, "rev-vdW-DF2": 2.091, "PBEsol": 2.079}, "force_constant_eV_per_Å2": 13.7}], "strongest_left_out_for_their_coupling": ["rock of GeH₂ on two Si"], "agreement": "rev-vdW-DF2's wavenumbers lie a mean 4.3% below r²SCAN+rVV10's, and it agrees on the order of 12 of 12 pairs of bands 20 to 200 cm⁻¹ apart. PBEsol's wavenumbers lie a mean 4.7% below r²SCAN+rVV10's, and it agrees on the order of 12 of 12 pairs of bands 20 to 200 cm⁻¹ apart.", "positions_Å": "Si11 7.36 7.69 13.78; Ge12 11.67 7.69 13.86; H145 5.89 7.69 14.00; H146 13.09 7.69 14.46; H161 10.69 7.69 15.03; Cl162 8.11 7.69 15.72"}, "after_the_step": {"moving_atoms": "GeH₂", "modes_given": "6 of 9", "bands": [{"assignment": "Ge–H stretch of GeH on two Si", "at": "Ge12", "modes": 1, "harmonic_per_cm": {"r²SCAN+rVV10": 2062, "rev-vdW-DF2": 1973}, "with_anharmonicity_per_cm": 1982, "harmonic_with_D_per_cm": 1468, "normal_intensity_km_per_mol": {"r²SCAN+rVV10": 23, "rev-vdW-DF2": 23}, "bond_Å": {"r²SCAN+rVV10": 1.542, "rev-vdW-DF2": 1.557}, "force_constant_eV_per_Å2": 15.0}, {"assignment": "antisymmetric stretch of H on Ge and Si", "at": "H161", "modes": 1, "harmonic_per_cm": {"r²SCAN+rVV10": 1487, "rev-vdW-DF2": 1410}, "harmonic_with_D_per_cm": 1053}, {"assignment": "bend of H on Ge and Si", "at": "H161", "share_percent": 75, "modes": 1, "harmonic_per_cm": {"r²SCAN+rVV10": 723, "rev-vdW-DF2": 695}, "harmonic_with_D_per_cm": 520, "normal_intensity_km_per_mol": {"r²SCAN+rVV10": 0.1, "rev-vdW-DF2": 0.0}}, {"assignment": "bend of H on Ge and Si", "at": "H161", "share_percent": 73, "mixed_with": "bend of GeH on two Si (26%)", "modes": 1, "harmonic_per_cm": {"r²SCAN+rVV10": 601, "rev-vdW-DF2": 572}, "harmonic_with_D_per_cm": 429, "normal_intensity_km_per_mol": {"r²SCAN+rVV10": 0.0, "rev-vdW-DF2": 0.0}}, {"assignment": "bend of GeH on two Si", "at": "Ge12", "share_percent": 74, "mixed_with": "bend of H on Ge and Si (26%)", "modes": 1, "harmonic_per_cm": {"r²SCAN+rVV10": 568, "rev-vdW-DF2": 544}, "harmonic_with_D_per_cm": 403, "normal_intensity_km_per_mol": {"r²SCAN+rVV10": 0.0, "rev-vdW-DF2": 0.0}}, {"assignment": "bend of GeH on two Si", "at": "Ge12", "modes": 1, "harmonic_per_cm": {"r²SCAN+rVV10": 490, "rev-vdW-DF2": 459}, "harmonic_with_D_per_cm": 347, "normal_intensity_km_per_mol": {"r²SCAN+rVV10": 0.1, "rev-vdW-DF2": 0.0}}], "agreement": "rev-vdW-DF2's wavenumbers lie a mean 4.8% below r²SCAN+rVV10's, and it agrees on the order of 5 of 5 pairs of bands 20 to 200 cm⁻¹ apart.", "positions_Å": "Ge12 11.12 7.69 13.74; H146 11.75 7.69 15.15; H161 9.50 7.69 14.39"}, "difference_spectrum": {"about": "r²SCAN+rVV10's harmonic spectrum of the moving groups alone, after the step less before, for a field along the normal, with Gaussian lines 20 cm⁻¹ wide at half height. These are its largest peaks above 950 cm⁻¹ that come from the bands given, each as the km/mol of one line of the same height. A band that only shifts makes a loss beside a gain, though one of the two can be too low or too weak to be listed. Gases aren't included. Nor are any groups that were held, whose intensities can change by as much or more, as an adsorbate screens or turns them.", "peaks": [{"per_cm": 2153, "loss": 5.5, "mostly": "Ge–H stretch of GeH₂ on two Si"}, {"per_cm": 2085, "loss": 4.1, "mostly": "Ge–H stretch of GeH₂ on two Si"}, {"per_cm": 2062, "gain": 23, "mostly": "Ge–H stretch of GeH on two Si"}, {"per_cm": 1487, "mostly": "antisymmetric stretch of H on Ge and Si"}]}, "notes": ["PBEsol gives no values after the step. It relaxed to another structure than r²SCAN+rVV10's, in which Si11–Ge12 formed, and Ge12–H161 parted."], "run_times": ["r²SCAN+rVV10 relaxation in VASP, after a rough warm-up in PBEsol, 2 runs (160 to 162 atoms): 1,000 to 1,619 s each on 32 vCPUs (AMD EPYC).", "r²SCAN+rVV10 force constants and dipole derivatives by finite differences in VASP, after a rough warm-up in PBEsol, 3 runs (160 to 162 atoms): 6,425 to 10,710 s each on 32 vCPUs (AMD EPYC).", "r²SCAN+rVV10 forces in two fields along the normal in VASP, after a rough warm-up in PBEsol, 2 runs (160 to 162 atoms): 723 to 916 s each on 32 vCPUs (AMD EPYC).", "rev-vdW-DF2 relaxation in VASP, after a rough warm-up in PBEsol, 2 runs (160 to 162 atoms): 1,210 to 1,694 s each on 16 vCPUs (AMD EPYC).", "rev-vdW-DF2 force constants and dipole derivatives by finite differences in VASP, after a rough warm-up in PBEsol, 2 runs (160 to 162 atoms): 6,310 to 16,223 s each on 16 vCPUs (AMD EPYC).", "rev-vdW-DF2 forces in two fields along the normal in VASP, after a rough warm-up in PBEsol, 2 runs (160 to 162 atoms): 977 to 1,138 s each on 16 vCPUs (AMD EPYC).", "PBEsol relaxation in VASP, after a rough warm-up in PBEsol, 2 runs (160 to 162 atoms): 789 to 4,039 s each on 16 vCPUs (AMD EPYC).", "PBEsol force constants and dipole derivatives by finite differences in VASP, after a rough warm-up in PBEsol, 2 runs (160 to 162 atoms): 2,955 to 4,116 s each on 16 vCPUs (Intel Xeon).", "PBEsol Born charges by perturbation theory in VASP, after a rough warm-up in PBEsol, 2 runs (160 to 162 atoms): 2,981 to 4,478 s each on 16 vCPUs (AMD EPYC).", "PBEsol forces in two fields along the normal in VASP, after a rough warm-up in PBEsol, 2 runs (160 to 162 atoms): 671 to 719 s each on 16 vCPUs (AMD EPYC)."]}